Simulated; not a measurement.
{"formula": "PdPt7", "space_group": "Fm-3m", "property": "electric field gradients and quadrupole couplings", "method": {"name": "r²SCAN", "program": "dft", "known_error": "In our tests on 74 crystals, none a known magnet or with a U, 83 quadrupole couplings lay typically 10% from the measured ones, but small ones can be far off, and in four salts with nearly degenerate d orbitals Fe's Mössbauer splittings were mostly 1.6 to 3 times too large."}, "notes": ["Spin–orbit coupling is left out, which can move the gradients at and beside Pt. In our tests it moved some heavy elements' by next to nothing, and Bi's in Bi₂Se₃ by over half.", "The gradients are those of the magnetic state, whose order, uneven filling of the orbitals or slight distortion can give a site a gradient or an asymmetry that the structure's symmetry forbids."], "caution": "Some of these results are doubtful; see the notes after them.", "structure": {"cell": {"a": 7.867}, "sites": [["Pd", "4a", 0, 0, 0], ["Pt", "4b", 0.5, 0.5, 0.5], ["Pt", "24d", 0, 0.25, 0.25]], "relaxed_in": "r²SCAN", "starting_structure": "a calculated one from the Open Quantum Materials Database"}, "values": {"sites": null}, "ground_state": {"method": "r²SCAN", "program": "dft", "energy_above_hull_meV_per_atom": 0, "magnetic_order": "ferromagnetic", "kind_of_order_is_decided_in_this_method": false}, "notes_on_the_results": {"notes": ["The gradients are for atoms at rest. Vzz is the tensor's principal value of largest size, in 10²¹ V/m², and η its asymmetry. A site's number counts its element's sites in the structure's order. None is given as a value, since a gradient at Pt didn't settle.", "The gradient at Pt1 didn't settle, since its Vzz of about +0.04 changes by 0.19 on a coarser mesh of k-points.", "The gradient at Pt2 didn't settle, since its Vzz of about +0.41 changes by 0.15 on a coarser mesh of k-points.", "Vzz at other sites: Pd +0.04. Vzz at Pd is unsure, since it changes much with the k-points.", "The structure's symmetry would allow no gradient at Pt1, but the calculated crystal lies slightly off that symmetry, by too little to be shown.", "At another element's site that isn't called unsure, a coarser mesh of k-points may change the gradient by up to a quarter, or by 0.04 × 10²¹ V/m² where it is small.", "The remaining notes are on the crystal's structure and ground state.", "The magnetic order is undecided, since the lowest states are too close to rank with confidence. DFT often gives a metal weak moments that the real one lacks, so this one's may not be real."]}, "run_times": {"this_property": ["r²SCAN single point with electric field gradients, 2 runs (16 atoms, spin-polarised, 800 eV cutoff): 1.9 min (392 k-points) and 3.2 min (768 k-points) on 16 vCPUs (AMD EPYC)."]}}